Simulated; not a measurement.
{"formula": "Zr2Co3", "space_group": "Cmce", "property": "orbital make-up of the electronic states", "method": {"name": "r²SCAN, with Löwdin's projections of the states", "program": "our DFT code", "known_error": "In our tests on 61 crystals, our DFT code and VASP agreed within 0.05 eV on a centre and 1 point on a share nine times in ten, but another choice of orbitals often changes a share by 10 to 60% of itself, and typically moves a centre by 0.1 eV, or by 0.3 for an early metal's d and 0.7 for a metal's p."}, "notes": ["Our DFT code projects the states on free atoms' orbitals, made orthogonal by Löwdin's method, and our own script averages over energy, so counts and shares are approximate.", "A shell's centre is the mean energy of the middle 80% of its filled states, over all its element's atoms, and its marks are the means around their 10% and 90% points. Its count includes its share of the bonds, so a formally empty shell has one too.", "Energies are from the Fermi level, and states are counted down to −12 eV, or −17 for Zr 4d. A shell may have gaps between its marks, so its centre is a mean and needn't be a level. Weight in a distant band can pull a mark far out, and the centre too.", "Densities of states are of both spins, and are converged to about 5%, except beside narrow peaks and in dips. Those at the Fermi level are averaged over about 0.1 eV, so beside a steep edge they take in its tail.", "The rest of the states lies in shells that aren't named, such as most elements' outer s, or in no orbital, as between the atoms. Most metals' empty p shells aren't projected on, so their neighbours' counts and shares take in part of that weight.", "The remaining notes are on the crystal's structure and ground state.", "r²SCAN puts the magnetic metals Cr, Fe and Co too low in energy beside many of their compounds, so one that has been made can seem unstable, most of all where that element is among its competing phases.", "r²SCAN can give a metal moments that are too large, or that the real one lacks, and can choose the wrong order."], "structure": {"cell": {"a": 5.095, "b": 8.868, "c": 6.786}, "sites": [["Zr", "8f", 0, 0.1618, 0.4041], ["Co", "4a", 0, 0, 0], ["Co", "8e", 0.25, 0.3936, 0.25]], "relaxed_in": "r²SCAN", "starting_structure": "a calculated one from the Alexandria database"}, "values": {"filled_shells": {"Zr 4d": {"electrons_per_atom": 3.1, "centre_eV": -2.31, "lower_mark_eV": -4.4, "upper_mark_eV": -0.5}, "Co 3d": {"electrons_per_atom": 7.8, "centre_eV": -2.45, "lower_mark_eV": -4.1, "upper_mark_eV": -1.0}}, "states_at_the_fermi_level_per_eV_per_atom": 0.72, "mean_states_per_eV_per_atom_in_ranges_from_the_fermi_level": {"−1.5 to 0 eV": 1.02, "−0.3 to 0 eV": 0.88, "0 to 0.3 eV": 0.95, "0 to 1.5 eV": 1.12}, "shares_at_the_fermi_level_percent": {"Co 3d": 50, "Zr 4d": 36, "the rest": 14}, "states_at_the_fermi_level_per_eV_per_atom_of_its_element": {"Zr 4d": 0.65, "Co 3d": 0.6}}, "ground_state": {"method": "r²SCAN", "program": "our DFT code", "energy_above_hull_meV_per_atom": 84, "magnetic_order": "antiferromagnetic"}, "notes_on_the_results": {"notes": ["Within 1.5 eV of the Fermi level the density of states, per eV and atom and averaged over about 0.1 eV, is highest (1.88) at −1.45 eV. Within 1.5 eV of the Fermi level it is lowest (0.62) at −0.75 eV."]}, "run_times": {"this_property": ["Our DFT code, r²SCAN single point with density of states (20 atoms, 168 k-points, 1,040-point k-mesh for the density of states, spin-polarised): 2.4 min on 16 vCPUs (AMD EPYC)."]}}